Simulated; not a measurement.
{"formula": "BaLaAgTe3", "space_group": "P2_1/m", "property": "refractive index and optical absorption", "method": {"name": "r²SCAN+rVV10 by independent particles, moved to HSE06's gap, without excitons, local fields, phonons or spin–orbit coupling", "program": "dft", "known_error": "In our tests on 54 crystals with direct gaps over 1.2 eV, it missed the refractive index measured below the gap by 3% on average, while Abbe numbers were about a quarter too high, and absorption near the edge was often only half the measured."}, "notes": ["If p, d or f levels of Te form a band edge, spin–orbit coupling mixes them, which can brighten a weak or forbidden transition, though not one that parity forbids, and can shrink the spread between polarisations. r²SCAN+rVV10 misplaces the f levels of La, so the transitions from or to them are unreliable.", "The onsets share the error of HSE06's gap. In our tests on 80 compounds of Cu or Ag, HSE06 missed the measured gap by 0.35 eV on average, and was usually too narrow.", "The remaining notes are on the crystal's structure and ground state.", "r²SCAN+rVV10 puts Cu's and Ag's filled d levels too high, so such a compound's gap is typically 0.6 to 1.1 eV too narrow, and can close.", "With spin–orbit coupling a gap in r²SCAN+rVV10 is usually too narrow, so it needn't be nearer the real one than the gap without."], "caution": "Some of these results are doubtful; see the notes after them.", "structure": {"cell": {"a": 9.492, "b": 4.59, "c": 10.099, "beta": 103.83}, "sites": [["Ag", "2e", 0.0801, 0.25, 0.0812], ["Ba", "2e", 0.1893, 0.25, 0.7418], ["La", "2e", 0.6763, 0.25, 0.6649], ["Te", "2e", 0.0978, 0.25, 0.3683], ["Te", "2e", 0.5616, 0.25, 0.3337], ["Te", "2e", 0.766, 0.25, 0.9876]], "relaxed_in": "r²SCAN+rVV10", "starting_structure": "a calculated one from the Alexandria database"}, "values": {"refractive_index_at_long_wavelengths": 2.7, "electronic_permittivity": 7.29, "refractive_index_at_589_nm": 3.08, "refractive_index_at_589_nm_by_polarisation": {"at 34° from a": 3.03, "at 48° from c": 3.09, "along b": 3.13}, "birefringence_at_long_wavelengths": 0.058, "birefringence_at_589_nm": 0.096, "abbe_number": null, "onset_of_direct_absorption_at_1_per_μm_eV": 2.16, "onset_above_band_gap_eV": 0.81, "onset_of_direct_absorption_at_10_per_μm_eV": 2.74, "direct_absorption_at_589_nm_per_μm": 0.88, "efficiency_of_an_ideal_solar_cell_0.5_μm_thick_by_direct_absorption_percent": 14.2}, "ground_state": {"method": "r²SCAN+rVV10", "program": "dft", "energy_above_hull_meV_per_atom": 24, "magnetic_order": "none"}, "notes_on_the_results": {"notes": ["Every transition is moved up by 0.31 eV, which makes the least direct gap 1.38 eV, as in HSE06. The band gap in HSE06 is 1.35 eV, and without phonons nothing is absorbed between the two.", "The transition across r²SCAN+rVV10's least direct gap, at Γ, is forbidden or nearly so: its Kane energy 2|p|²/m is under 0.01 eV. The first transition at that point whose mean Kane energy is 1 eV or more lies 1.13 eV higher.", "Direct absorption that is under 1 per μm, but can still matter in a thick piece, begins at the least direct gap of 1.38 eV.", "Some polarisation reaches 1 per μm at 1.99 eV, and at 2.36 eV all of them do, a spread of 0.37 eV. The first polarisation lies perpendicular to the ab plane and the last along b, 90° apart.", "Up to 8 eV, the mean ε₂, smoothed by 0.1 eV, has peaks of 9.4 at 3.5 eV and 8.9 at 5.2 eV.", "Light of 589 nm lies above the direct gap, so the index there is the real part of a complex one, which we haven't tested and which can change fast with the wavelength. The mean index rises by 0.4926 from 656 to 486 nm, for an Abbe number of 4.2, which doesn't count, since the crystal absorbs at or near those wavelengths.", "Sunlight (AM1.5G) offers 34.7 mA/cm² above the band gap of 1.35 eV, of which a film 500 nm thick on a mirror, with no reflection at its front, absorbs 15.0. With only the radiative loss of a perfect absorber with that gap, a film's efficiency would be 14.2%.", "Spin–orbit coupling, which is left out, narrows the least direct gap by 0.17 eV, and may move the onsets by as much. The absorption at 589 nm could then be much stronger.", "The remaining notes are on the crystal's structure and ground state.", "The crystal lies 24 meV per atom above another structure of this formula, one built by analogy with a form of BaYAgTe₃, in space group Cmcm."]}, "run_times": {"this_property": ["HSE06 single point with band energies (12 atoms, 48 k-points, bands at 2 k-points): 30 s on 32 vCPUs (AMD EPYC).", "r²SCAN+rVV10 single point with independent-particle optics (12 atoms, 36 k-points, 18-point k-mesh for the optics, 195 bands, k·p interpolation between the k-points): 3.3 min on 4 vCPUs (AMD EPYC).", "r²SCAN+rVV10 single point with independent-particle optics (12 atoms, 36 k-points, 1 k-point for the optics, 55 empty bands): 70 s on 4 vCPUs (AMD EPYC).", "Together these used 34 vCPU-minutes."]}}